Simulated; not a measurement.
{"formula": "ZnFe4F12", "space_group": "C2/m", "property": "relaxed structure and formation energy", "method": {"name": "r²SCAN+U (U = 2.5 eV on Fe)", "program": "dft", "known_error": "On oxides and halides with a U in our tests, it missed measured formation enthalpies by 0.03 eV per atom and volumes by 1% on average. Its competing phases and elements may have used any of our builds. Put on one zero, their energies agreed within 0.13 meV per atom in nine of ten, but about one magnetic run in fifty ended in another state."}, "notes": ["A learned potential took the relaxation's first steps, and DFT finished it. No distortion of lower symmetry was looked for, except any that an order of spins or orbitals brings, so the crystal may be unstable against one.", "The hull is built from a list of measured and predicted phases of these elements, in the same method. Most of those were relaxed by a learned potential and then loosely by DFT, which in a few left the potential's cell as it was.", "The energies of the metals with a U, and of O₂, F₂ and Cl₂, each have a shift that is fitted to measured formation enthalpies.", "In our tests on fluorides of Cr and Co, the method favoured the metal's higher valence by about 0.2 eV per metal atom, which bears on the energy above the hull.", "A label such as Fe1 counts that element's sites, in the structure's order.", "The formation energy is relative to hcp Zn, Fe's fitted energy and F₂'s fitted energy.", "Our list of phases has no other structure of this formula, so none was compared.", "Its gap is called direct or indirect in the zone of the magnetic cell, which is twice as large as the crystal's primitive cell and folds its bands.", "In our tests on five chlorides and bromides, the gap in r²SCAN with a U was up to 1.5 eV too narrow. We have tested no fluoride, whose gap may be several eV too narrow.", "r²SCAN+U can choose the wrong magnetic order, or give one to a crystal that really has none."], "caution": "Some of these results are doubtful; see the notes after them.", "structure": {"cell": {"a": 10.426, "b": 7.648, "c": 7.387, "beta": 130.47}, "sites": [["Zn", "2a", 0, 0, 0], ["Fe", "4e", 0.25, 0.25, 0], ["Fe", "4f", 0.25, 0.25, 0.5], ["F", "4i", 0.2263, 0, 0.0805], ["F", "4i", 0.2986, 0, 0.5065], ["F", "8j", 0.0215, 0.2032, 0.203], ["F", "8j", 0.1958, 0.195, 0.6956]], "relaxed_in": "r²SCAN+U (U = 2.5 eV on Fe)", "before_relaxation": {"source": "a calculated one from the Alexandria database", "space_group": "C2/m", "cell": {"a": 10.634, "b": 7.742, "c": 7.509, "beta": 130.59}, "sites": [["Zn", "2a", 0, 0, 0], ["Fe", "4e", 0.25, 0.25, 0], ["Fe", "4f", 0.25, 0.25, 0.5], ["F", "4i", 0.2261, 0, 0.0771], ["F", "4i", 0.3003, 0, 0.5078], ["F", "8j", 0.0227, 0.2036, 0.2043], ["F", "8j", 0.1961, 0.1955, 0.6936]]}}, "values": {"formation_energy_eV_per_atom": -2.54, "energy_above_hull_meV_per_atom": 56, "band_gap_eV": 0.99, "gap_is_direct": false, "least_direct_gap_eV": 1.01, "density_g_per_cm3": 3.83, "volume_Å3_per_atom": 13.18, "magnetic_order": "antiferromagnetic", "kind_of_order_is_decided_in_this_method": true, "net_moment_μB_per_formula_unit": 0.0, "dimensions_of_bonding": 3, "is_polar": false, "nearest_neighbours_Å": {"Fe–F": 1.91, "Zn–F": 2.03}, "neighbours": {"Zn": "6 F (2 at 2.03 and 4 at 2.07 Å) [ZnF₆ octahedron, angles 77 to 103°]", "Fe1": "6 F (2 at 1.98, 2 at 2.06 and 2 at 2.21 Å) [FeF₆ octahedron, uneven bonds, angles 73 to 107°]", "Fe2": "6 F (2 at 1.91, 2 at 1.96 and 2 at 1.97 Å) [FeF₆ octahedron, angles 86 to 94°]", "F1": "1 Zn at 2.03 Å and 2 Fe at 2.06 Å", "F2 and F4": "2 Fe at 1.91 to 1.98 Å (144 to 152° apart)", "F3": "2 Fe at 1.96 and 2.21 Å and 1 Zn at 2.07 Å"}, "shortest_distances_of_other_pairs_Å": {"Zn–Fe": 3.23, "Fe–Fe": 3.69}, "lowest_mixture_of_other_formulas": [{"formula": "FeF3", "space_group": "R-3c", "share_of_atoms": 0.471, "formation_energy_eV_per_atom": -2.638, "structure_is_from": "the Materials Project"}, {"formula": "FeF2", "space_group": "P4_2/mnm", "share_of_atoms": 0.353, "formation_energy_eV_per_atom": -2.537, "structure_is_from": "the Materials Project"}, {"formula": "ZnF2", "space_group": "P4_2/mnm", "share_of_atoms": 0.176, "formation_energy_eV_per_atom": -2.605, "structure_is_from": "the Materials Project"}], "energy_above_that_mixture_meV_per_atom": 56}, "notes_on_the_results": {"notes": ["Through its 6 F, Zn shares edges with 4 Fe, and corners with 4 Fe. Through its 6 F, Fe1 shares edges with 2 Zn, and corners with 6 Fe (Fe–F–Fe 136 to 145°). Through its 6 F, Fe2 shares corners with 2 Zn and 6 Fe (Fe–F–Fe 144 to 152°).", "Occupations of the d shells' natural orbitals, out of 1 for each spin, with U = 2.5 eV on Fe: Fe1, majority 1.00 × 3, 0.99, 0.98 and minority 0.99, 0.10, 0.06, 0.03 × 2; Fe2, majority 0.99 × 5 and minority 0.22, 0.19, 0.09, 0.08, 0.07.", "The electrons with a U may settle in several states, and this is the lowest that a search found in this cell."]}, "run_times": {"relaxation_and_ground_state": ["The learned potential PET-OMat, first guess at the structure, which DFT may not use (17 atoms): 13 s on 4 vCPUs (AMD EPYC).", "r²SCAN+U single point, 6 runs: from 13 s (17 atoms, 100 k-points, light settings) to 57 s (17 atoms, 45 k-points, spin-polarised) on 4 vCPUs, summing to 3.0 min.", "r²SCAN+U single point, 23 runs (spin-polarised): from 8 s (17 atoms, 100 k-points, light settings) to 38 s (34 atoms, 90 k-points) on 16 vCPUs (AMD EPYC), summing to 8.2 min.", "r²SCAN+U search for the lowest filling of the orbitals, 2 runs (spin-polarised, light settings): 35 s (34 atoms, 8 k-points) and 3.1 min (17 atoms, 16 k-points) on 4 vCPUs (AMD EPYC).", "r²SCAN+U relaxation, 3 runs (spin-polarised): from 34 s (17 atoms, 100 k-points, 8 steps) to 50 s (34 atoms, 48 k-points, 2 steps) on 16 vCPUs (AMD EPYC), summing to 2.0 min.", "r²SCAN+U single point with band energies, 2 runs (34 atoms, 90 k-points, spin-polarised): 55 s (bands at 49 k-points) and 84 s (bands at 115 k-points) on 16 vCPUs (AMD EPYC).", "Together these used 3.8 vCPU-hours."]}}